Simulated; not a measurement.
{"material": "amorphous Ca₀.₉Sc₀.₁O₁.₀₅ on Si", "family": "amorphous insulators on silicon, germanium and other cubic channels", "design": {"channel": "Si", "host": "Ca", "guest": "Sc", "share": 0.1, "nitrogen": 0}, "what": "band alignment of amorphous Ca₀.₉Sc₀.₁O₁.₀₅ and Si(001), as the mean of 10 stacks", "method": "A stack is periodic, with two abrupt interfaces on Si(001), and has no native oxide, interlayer or hydrogen. No fixed charge is added. The insulator has just enough extra anions to take the electrons of the faces' cut bonds. The insulator was melted and quenched between the faces by the learned potential PET-MAD, with every mass set to 25 u, under restraints that keep the channel whole, its back bonds free of anions, the anions apart and the film unpolarised. Then r²SCAN relaxed it for up to about eight steps at one k-point, with the channel's inner planes held, and lined up the two sides by the potentials at their atoms. The insulator's edges are medians over 4 cells of the glass alone, which PET-MAD quenched and r²SCAN relaxed. They are from PBE0 with 1/ε∞ of exact exchange, in one snapshot of PET-MAD's zero-point and 300 K vibrations. The channel's edges are HSE06's at r²SCAN's lattice, with the valence edge raised as spin–orbit coupling raises r²SCAN's. The code is our DFT code, but for the channel's lattice and spin–orbit shift and the glass's ε∞, which are VASP's. VASP is version 6.6.1, in our patched build r9 for the channel, and our patched build r10 for the permittivity. Stacks and cells of the glass are tested by their structures, with limits of our own, and those that fail are left out of the means. A stack fails if no chain of bonds leads through its insulator, if it holds a molecule of N₂, or if it partly crystallised. A cell of the glass fails for either of the last two reasons, and also counts as partly crystallised if neighbouring cations' bond-order vectors q₆ overlap by over 0.5 on average. One with a bond between two anions is also run in r²SCAN on 2×2×2 k-points, and fails unless it has a gap of at least 0.5 eV there. Any that fail several tests are counted under only one. The method's own check against measurements was made without these tests. PET-MAD gives forces in two ways, as the gradient of its energy and by a quicker direct prediction, which needn't agree with it. The glass alone was quenched with the gradient. The stacks, and the glasses in the method's own check against measurements, were quenched with the direct forces. On average, the middles of the stacks' films are 83% as dense as the glass. The optical permittivity is from r²SCAN in VASP.", "check_against_measurements": {"summary": "This method failed its check, against internal photoemission from one group on 12 channels and photoemission from seven groups on silicon. Between channels, a change in the insulator's conduction edge over the channel's valence edge was 0.68 eV off (root mean square), where 0.5 was allowed and predicting no change gives 0.70. A change of insulator was 0.69 eV off for electrons, against 0.64, and 0.87 for holes, against 0.92. Without silica, both were about twice as far off as predicting no change. Against internal photoemission, the conduction edges of insulators other than silica lay 0.5 eV too low on silicon, on average, and 0.5 eV too high on germanium. Barriers for holes were 0.7 eV too high on average, and Al₂O₃'s and HfO₂'s on silicon 0.9 to 2.3 eV too high. Nine of the alloy channels weren't compared, SiGe among them. The channel's gap, which the barrier for electrons subtracts, is unchecked, as are the density, the permittivity and the bonds.", "properties": {}}, "caveats": ["The potential feels no long-range field, and it sets where the ions near the interface end up, and so the interface's dipole. Melting eight pairs again in r²SCAN moved their mean barriers by up to 0.7 eV, and the standard errors leave that out.", "A stack has a gap if r²SCAN gives it over 0.3 eV at its one k-point. The others are averaged in, and the mean is unsound if they are the majority.", "By our own rule, a cell is partly crystallised if its cations' strongest Bragg peak is over half a perfect crystal's. Glassy ones have 0.15 to 0.4 of it, and some lie between.", "The hybrid's gaps of these glasses can miss those of real films by about 2 eV either way. Silica's is 9.9 eV against a measured 8.9 (Afanas'ev and Stesmans, 2000)."], "percent_of_stacks_with_a_gap": 90.0, "channel_gap_ev": 1.117, "values": {"electron_barrier_ev": 1.56, "hole_barrier_ev": 2.415, "insulator_gap_ev": 5.091, "density_g_cm3": 3.019, "optical_permittivity": 3.414}, "standard_errors_of_sampling": {"electron_barrier_ev": 0.129, "hole_barrier_ev": 0.12, "insulator_gap_ev": 0.084, "density_g_cm3": 0.035, "optical_permittivity": 0.023}, "standard_deviation_between_stacks_ev": 0.363, "with_the_glass_edges_from": {"r2scan": {"electron_barrier_ev": 1.053, "hole_barrier_ev": 1.215}, "hse06": {"electron_barrier_ev": 1.305, "hole_barrier_ev": 1.908}, "dielectric_dependent_pbe0_at_rest": {"electron_barrier_ev": 1.74, "hole_barrier_ev": 2.57}}, "tests_of_the_structures": {"stacks": {"calculated": 10, "passed": 10}, "cells_of_the_glass": {"calculated": 6, "passed": 4, "partly_crystallised": 2}}, "definitions": "The barrier for holes is the channel's valence edge less the insulator's, and that for electrons is the insulator's conduction edge less the channel's. By our own rule, the glass's valence edge passes over one filled level for every 20 anions, which in oxides usually puts it 0.2 to 0.7 eV under the highest, and with nitrogen can put it further. Its conduction edge passes over up to as many empty levels that are spread over fewer than ten atoms.", "run_times": ["r²SCAN and HSE06 on the channel's crystal in our DFT code (8 atoms): 26 s on 16 vCPUs (Intel Xeon).", "melt and quench of the insulator on the channel with PET-MAD, 10 runs (227 atoms): 669 to 2,847 s each on 16 vCPUs (AMD EPYC, Intel Xeon).", "r²SCAN relaxation of the stack in our DFT code, 10 runs (227 atoms): 162 to 442 s each on 16 vCPUs (AMD EPYC, Intel Xeon).", "melt, quench and vibrations of the glass with PET-MAD, on its energy's gradient, 6 runs (115 atoms): 4,518 to 4,684 s each on 4 vCPUs (AMD EPYC).", "r²SCAN relaxation of the glass in our DFT code, 6 runs (115 atoms): 84 to 730 s each on 16 vCPUs (AMD EPYC, Intel Xeon).", "levels of the glass in our DFT code, once with HSE06 and twice with dielectric-dependent PBE0, 6 runs (115 atoms): 312 to 742 s each on 16 vCPUs (AMD EPYC, Intel Xeon)."]}